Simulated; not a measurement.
{"formula": "BaPdAl", "space_group": "P4/nmm", "property": "Bader charges", "method": {"name": "r²SCAN+rVV10, with Bader's analysis of the density", "program": "our DFT code", "known_error": "In our tests on over 100 crystals, our DFT code's and VASP's mean charges of an element differed by 0.01 e in the median, and by about 0.3 e at most, in perchlorates, where our DFT code's match a calculation with all the electrons."}, "notes": ["A Bader charge is not an oxidation state: in a salt it's usually smaller, and in an alloy it also counts how the atoms share the space.", "Our own script averages the atoms' charges, and gives any maximum of the density on a bond between two like atoms of a non-metal or metalloid to those atoms.", "Electrons between the atoms, as in an electride, count as an atom's unless the density has a maximum there."], "caution": "The crystal's structure or ground state is in some doubt; see the notes after the results.", "structure": {"origin_choice": 2, "cell": {"a": 4.273, "c": 8.974}, "sites": [["Ba", "2c", 0.25, 0.25, 0.3187], ["Pd", "2c", 0.25, 0.25, 0.8473], ["Al", "2a", 0.75, 0.25, 0]], "relaxed_in": "r²SCAN+rVV10", "starting_structure": "a calculated one from the Alexandria database"}, "values": {"mean_charges_e": {"Ba": 1.01, "Pd": -2.5, "Al": 1.5}, "mean_basin_volumes_Å3": {"Ba": 34.8, "Pd": 37.2, "Al": 9.9}}, "ground_state": {"method": "r²SCAN+rVV10", "program": "our DFT code", "energy_above_hull_meV_per_atom": 34, "magnetic_order": "none"}, "notes_on_the_results": {"notes": ["The remaining notes are on the crystal's structure and ground state.", "Another structure of this formula, one built by analogy with a form of BaPdGa, in space group P2_13, lies 28 meV per atom below the crystal."]}, "run_times": {"this_property": ["Our DFT code, r²SCAN+rVV10 single point with Bader charges (6 atoms, 512 k-points): 17 s on 4 vCPUs (AMD EPYC)."]}}